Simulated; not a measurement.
{"formula": "Y2FeNi9", "space_group": "Cmmm", "property": "plasma frequency and Fermi velocity", "method": {"name": "r²SCAN", "program": "The DFT code and BoltzTraP2 26.3.1", "known_error": "In our tests on 28 metals, its plasma frequencies missed the measured ones by 13% in the median and were mostly too high, most of all in the magnets Fe and FeSn, at 1.7 and 2.6 times the measured."}, "notes": ["BoltzTraP2 interpolated the bands from 545 irreducible k-points. The sums over the Fermi surface are at 300 K, without spin–orbit coupling. The plasma frequency is Drude's, unscreened. All electrons are taken to have one mean free path λ, which isn't calculated. Correlations that make electrons heavier are left out.", "These are the figures of the magnetic order that is given, and can change much with that order.", "The remaining notes are on the crystal's structure and ground state.", "r²SCAN puts the magnetic metals Cr, Fe and Co too low in energy beside many of their compounds, so one that has been made can seem unstable, most of all where that element is among its competing phases.", "r²SCAN can give a metal moments that are too large, or that the real one lacks, and can choose the wrong order."], "structure": {"cell": {"a": 4.914, "b": 8.332, "c": 7.872}, "sites": [["Y", "4k", 0, 0, 0.2563], ["Fe", "2b", 0.5, 0, 0], ["Ni", "2c", 0.5, 0, 0.5], ["Ni", "4e", 0.25, 0.25, 0], ["Ni", "4f", 0.25, 0.25, 0.5], ["Ni", "8n", 0, 0.3351, 0.2501]], "relaxed_in": "r²SCAN", "starting_structure": "a guess, made by putting other elements into another crystal's structure, and relaxing or resizing it with learned potentials"}, "values": {"plasma_frequency_eV": 3.93, "rms_fermi_velocity_1e5_m_per_s": 3.41, "resistivity_times_mean_free_path_1e-16_ohm_m2": 13.0, "lowest_plasma_frequency_eV": 3.85, "highest_plasma_frequency_eV": 3.99, "resistivity_times_mean_free_path_along_best_axis_1e-16_ohm_m2": 12.9, "resistivity_times_mean_free_path_along_worst_axis_1e-16_ohm_m2": 13.2, "spin_polarisation_of_current_percent": 33}, "ground_state": {"method": "r²SCAN", "program": "dft", "energy_above_hull_meV_per_atom": 4, "magnetic_order": "ferromagnetic"}, "notes_on_the_results": {"notes": ["The plasma frequency is 3.99 eV along c, 3.96 along a and 3.85 along b, with a root mean square of 3.93.", "The resistivity times λ is 12.9 × 10⁻¹⁶ Ω m² along a, 12.9 along c and 13.2 along b, with a harmonic mean of 13.0.", "The mean plasma frequency is 3.20 eV for the majority spin and 2.28 eV for the minority spin, which add in squares. In these sums the two spins have 0.16 and 0.52 states per eV and atom, with root-mean-square velocities of 5.69 and 2.27 × 10⁵ m/s. With one relaxation time, the current's spin polarisation is 33%, in favour of the majority spin."]}, "run_times": {"this_property": ["r²SCAN single point with band energies, 6 runs (12 atoms, 600 k-points, spin-polarised): from 31 s (bands at 93 k-points) to 56 s (bands at 320 k-points) on 16 vCPUs (AMD EPYC), summing to 4.2 min.", "BoltzTraP2, band interpolation and Boltzmann transport, 3 runs (12 atoms, 21 bands): from 9 s (93 irreducible k-points) to 13 s (545 irreducible k-points) on 4 vCPUs (AMD EPYC), summing to 32 s.", "Together these used 69 vCPU-minutes."]}}